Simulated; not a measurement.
{"formula": "Rb5TlF6", "space_group": "C2/m", "property": "spin–orbit splittings at the band edges", "method": {"name": "r²SCAN with spin–orbit coupling", "program": "dft", "known_error": "In our tests on 11 semiconductors with no atom heavier than tellurium, r²SCAN's split-off energies were typically 5% under the measured ones (in Carrier and Wei, arXiv:cond-mat/0403409), while its gaps are usually too narrow, and its spin splittings have had only one test against measurement (Sakano et al., arXiv:1205.3005)."}, "notes": ["The bands, and so the gap, were made self-consistent with spin–orbit coupling, with no atom moved.", "The crystal has an inversion, which with time reversal keeps every level twofold, so no band's spins are split.", "Coordinates of k are in the reciprocal axes of the conventional cell.", "The remaining notes are on the crystal's structure and ground state.", "Without spin–orbit coupling, the gap in r²SCAN of a halide of Tl or Pb is typically about 10% too narrow.", "With spin–orbit coupling a gap in r²SCAN is usually too narrow, so it needn't be nearer the real one than the gap without."], "structure": {"cell": {"a": 6.886, "b": 11.927, "c": 6.884, "beta": 109.47}, "sites": [["Rb", "2a", 0, 0, 0], ["Rb", "4g", 0, 0.3342, 0], ["Rb", "4h", 0, 0.1669, 0.5], ["Tl", "2d", 0, 0.5, 0.5], ["F", "4i", 0.2516, 0, 0.7487], ["F", "8j", 0.249, 0.3343, 0.7498]], "relaxed_in": "r²SCAN", "starting_structure": "a calculated one from the Alexandria database"}, "values": {"r²SCAN_gap_without_the_coupling_eV": 5.29, "r²SCAN_gap_with_the_coupling_eV": 4.88, "valence_top_at": "near k = (0.35, 0.96, −0.17)", "conduction_bottom_at": "zone-boundary point k = (0, 0, 0.5)", "valence_spin_splitting_meV": 0, "valence_spin_splitting_coefficient_α_eV_Å": 0, "conduction_spin_splitting_meV": 0, "conduction_spin_splitting_coefficient_α_eV_Å": 0}, "ground_state": {"method": "r²SCAN", "program": "dft", "energy_above_hull_meV_per_atom": 8, "magnetic_order": "none"}, "notes_on_the_results": {"notes": ["Without the coupling, the conduction edge at the zone-boundary point k = (0, 0, 0.5) has three levels within 734 meV. With it, the second pair of levels there lies 884 meV higher than the first, and the third 1.35 eV higher. The closest fit to one threefold level has a split-off energy of 955 meV. That doesn't count as a value, since levels so far apart may be unrelated, and fit by chance.", "Without the coupling, the valence edge isn't a threefold level that lies clear of the other bands, so it gets no split-off energy."]}, "run_times": {"this_property": ["r²SCAN+SOC single point with band energies (12 atoms, 36 k-points, with a search for the band edges over many further k-points): 7 s on 16 vCPUs (AMD EPYC)."]}}